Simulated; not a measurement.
{"formula": "ZrSeS2", "space_group": "P2_1/m", "property": "orbital make-up of the electronic states", "method": {"name": "r²SCAN+rVV10, with Löwdin's projections of the states", "program": "our DFT code", "known_error": "In our tests on 61 crystals, our DFT code and VASP agreed within 0.05 eV on a centre and 1 point on a share nine times in ten, but another choice of orbitals often changes a share by 10 to 60% of itself, and typically moves a centre by 0.1 eV, or by 0.3 for an early metal's d and 0.7 for a metal's p."}, "notes": ["Our DFT code projects the states on free atoms' orbitals, made orthogonal by Löwdin's method, and our own script averages over energy, so counts and shares are approximate.", "A shell's centre is the mean energy of the middle 80% of its filled states, over all its element's atoms, and its marks are the means around their 10% and 90% points. Its count includes its share of the bonds, so a formally empty shell has one too.", "Energies are from the valence-band top, and states are counted down to −17 eV. A shell may have gaps between its marks, so its centre is a mean and needn't be a level. Weight in a distant band can pull a mark far out, and the centre too.", "The shares of the highest filled and the lowest empty state are means over any states that are degenerate with them. Those within 0.3 eV can differ, since a flatter band nearby can outweigh that state.", "The rest of the states lies in shells that aren't named, such as most elements' outer s, or in no orbital, as between the atoms. Most metals' empty p shells aren't projected on, so their neighbours' counts and shares take in part of that weight.", "These states are calculated without spin–orbit coupling, which would split Se 4p."], "caution": "The crystal's structure or ground state is in some doubt; see the notes after the results.", "structure": {"cell": {"a": 5.345, "b": 3.687, "c": 9.122, "beta": 97.41}, "sites": [["Zr", "2e", 0.2139, 0.25, 0.3357], ["Se", "2e", 0.7367, 0.25, 0.4409], ["S", "2e", 0.0201, 0.25, 0.8316], ["S", "2e", 0.6325, 0.25, 0.8355]], "relaxed_in": "r²SCAN+rVV10", "starting_structure": "a calculated one from the Open Quantum Materials Database"}, "values": {"filled_shells": {"Zr 4d": {"electrons_per_atom": 2.8, "centre_eV": null, "lower_mark_eV": null, "upper_mark_eV": -1.2}, "Se 4p": {"electrons_per_atom": 4.6, "centre_eV": -2.6, "lower_mark_eV": -4.7, "upper_mark_eV": -1.1}, "S 3p": {"electrons_per_atom": 4.3, "centre_eV": -3.68, "lower_mark_eV": -6.7, "upper_mark_eV": -1.3}}, "shares_within_0.3_eV_of_the_valence_band_top_percent": {"Se 4p": 69, "S 3p": 16, "Zr 4d": 13, "the rest": 2}, "shares_within_0.3_eV_of_the_conduction_band_bottom_percent": {"Zr 4d": 74, "S 3p": 14, "Se 4p": 2, "the rest": 10}, "shares_of_the_highest_filled_state_percent": {"Se 4p": 79, "S 3p": 11, "Zr 4d": 9, "the rest": 1}, "shares_of_the_lowest_empty_state_percent": {"Zr 4d": 78, "S 3p": 11, "Se 4p": 2, "the rest": 9}}, "ground_state": {"method": "r²SCAN+rVV10", "program": "our DFT code", "energy_above_hull_meV_per_atom": 54, "magnetic_order": "none"}, "notes_on_the_results": {"notes": ["Part of Zr 4d lies far down, among the s bands, which pull its lower mark down to −10.3 eV, and can pull its centre too, which comes out at −3.37 eV, so neither is given as a value.", "The remaining notes are on the crystal's structure and ground state.", "The crystal lies 54 meV per atom above another structure of this formula, one from our own calculations in space group P2_1/m too but with its atoms arranged differently.", "At its size, the gap in r²SCAN+rVV10 is typically 20 to 40% too narrow, by our tests, and can be under half the real one."]}, "run_times": {"this_property": ["Our DFT code, r²SCAN+rVV10 single point with density of states (8 atoms, 192 k-points, 990-point k-mesh for the density of states): 14 s on 16 vCPUs (AMD EPYC)."]}}